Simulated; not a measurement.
{"material": "amorphous Sb₄₀S₃₂Se₂₈", "nominal_atomic_percent": {"S": 32.0, "Sb": 40.0, "Se": 28.0}, "how_its_cells_were_made": "A learned potential (a NEP) cooled 6 melts of about 100 atoms (starting temperature 1200 K) at 0.7 K/ps, under 0.3 GPa, and another, PET-MAD, annealed them. VASP, in r²SCAN+rVV10 without spin, then relaxed each glass's atoms and volume at 0 K. The melts were cooled under a load, which was chosen to bring six trial glasses near their measured densities. So fast a quench leaves more disorder than a real glass has, and the composition may really crystallise or unmix.", "cell": "Number 3 of 6. One cell's values scatter about the glass's.", "atoms_in_the_cell": {"S": 32, "Sb": 40, "Se": 28}, "structure": {"method": "A learned potential's quench, last relaxed in r²SCAN+rVV10 by our DFT code.", "cubic_cell_side_angstrom": 14.304, "positions_angstrom": {"S": [[14.02, 13.87, 9.21], [7.4, 1.42, 7.61], [12.75, 2.33, 5.86], [10.41, 3.72, 3.6], [10.26, 10.86, 4.61], [13.63, 9.64, 13.18], [11.47, 4.05, 11.13], [10.51, 14.21, 8.72], [2.24, 13.42, 2.87], [1.41, 10.29, 1.47], [11.73, 6.51, 13.81], [0.31, 2.23, 11.61], [12.83, 5.76, 8.15], [5.25, 1.22, 11.73], [1.41, 2.05, 3.83], [5.26, 0.36, 0.93], [4.19, 2.98, 5.93], [9.84, 0.32, 5.26], [9.28, 5.53, 8.66], [4.75, 10.09, 2.92], [5.75, 11.57, 6.37], [2.79, 10.9, 12.88], [8.22, 8.8, 2.25], [2.28, 7.47, 3.29], [9.43, 6.89, 4.86], [7.56, 12.22, 3.24], [7.65, 5.4, 2.22], [8.34, 9.22, 7.34], [3.4, 8.89, 6.73], [9.11, 1.55, 11.3], [11.41, 2.33, 14.15], [7.72, 2.18, 0.11]], "Sb": [[9.46, 3.44, 12.86], [7.41, 6.62, 9.89], [1.8, 10.59, 7.57], [1.18, 4.03, 10.09], [10.86, 7.36, 8.17], [1.91, 11.13, 3.71], [13.27, 2.54, 3.4], [9.49, 10.94, 2.28], [7.42, 5.34, 4.68], [4.68, 7.63, 2.6], [2.61, 8.61, 12.01], [11.52, 4.5, 5.76], [2.1, 4.49, 3.61], [0.04, 7.09, 6.72], [5.1, 11.29, 12.02], [6.19, 10.07, 8.31], [9.14, 11.6, 7.5], [11.71, 14.26, 12.4], [12.44, 13.4, 7.37], [7.12, 8.74, 14.3], [10.07, 7.03, 12.1], [3.06, 13.51, 0.56], [5.26, 3.15, 10.05], [10.03, 6.0, 2.63], [1.08, 7.24, 1.11], [10.27, 1.04, 1.66], [4.51, 2.46, 14.12], [3.35, 7.27, 8.61], [6.7, 10.17, 4.47], [12.35, 9.58, 4.63], [13.38, 10.94, 0.97], [9.77, 1.78, 7.25], [7.47, 0.4, 12.79], [2.09, 1.91, 6.64], [4.58, 1.73, 3.8], [13.85, 11.5, 11.49], [4.42, 13.76, 8.16], [7.39, 0.06, 5.47], [12.78, 1.66, 10.08], [13.09, 4.62, 12.89]], "Se": [[11.44, 8.42, 10.44], [6.47, 11.25, 14.25], [3.32, 7.21, 14.09], [10.12, 13.33, 14.25], [5.66, 5.97, 8.06], [0.25, 6.13, 11.35], [11.69, 10.92, 7.85], [2.1, 1.56, 0.09], [7.14, 1.99, 3.78], [3.28, 11.75, 9.4], [12.59, 0.19, 2.53], [0.64, 8.95, 9.13], [5.49, 7.08, 5.01], [9.26, 9.33, 13.02], [11.29, 11.99, 11.23], [7.65, 11.76, 9.7], [3.0, 1.42, 9.2], [14.07, 13.47, 13.21], [13.71, 11.77, 4.33], [2.08, 5.53, 7.14], [4.46, 3.96, 2.42], [6.89, 4.76, 11.62], [3.43, 4.54, 11.29], [2.92, 13.8, 6.05], [12.2, 8.85, 2.12], [13.42, 5.76, 4.48], [0.91, 4.61, 1.31], [5.23, 8.75, 11.46]]}}, "density": {"method": "The volume that VASP's r²SCAN+rVV10 gave after the learned potential's quench.", "known_error": "It was about 4% under the measured density in 32 chalcogenide glasses and films.", "g_per_cm3": 4.6}, "thermal_conductivity": {"method": "Calculated by the harmonic theory of Allen and Feldman, in r²SCAN+rVV10 without spin, by our plane-wave PAW DFT code. That relaxed the cell's atoms again at its volume, to 0.003 eV/Å, and found its force constants by perturbation theory, at 300 eV and Γ. They were interpolated to 4×4×4 wavevectors, with the long-ranged forces of the Born charges. A mode's diffusivity sums its couplings to the others by the heat flux, and we gave that sum's delta function a Gaussian's standard deviation of 0.41 meV, which is four spacings of the lower half of the modes. The modes have Bose–Einstein statistics, and the structure is frozen at every temperature. Anharmonicity, the long free paths of sound waves, any electrons' heat and a film's interfaces are left out.", "known_error": "It usually reads low, and it failed its check on changes. For about 35 chalcogenide glasses and films at room temperature, it gave a median of about 0.75 of the measured value, and 0.6 to 1.15 for eight in ten. Most bulk selenides read about 0.7, as did Ge₂Sb₂Te₅, the best-measured film, while one laboratory's films and two Te-rich glasses mostly read high. It followed the changes among bulk Ge–Ga–Se glasses, but among like tellurides it did worse than assuming none. Other temperatures are unchecked, and many such glasses soften or crystallise below 600 K.", "cautions": ["Some of these results are doubtful; see the notes after them."], "at_300_k_w_per_m_k": 0.168, "along_x_y_and_z_at_300_k_w_per_m_k": [0.193, 0.147, 0.166], "by_temperature_w_per_m_k": {"100 K": 0.146, "150 K": 0.158, "200 K": 0.164, "250 K": 0.167, "300 K": 0.168, "400 K": 0.17, "500 K": 0.171, "600 K": 0.172}, "notes_on_the_results": {"cautions": ["In this cell, some interpolated modes away from Γ are imaginary, and are left out."]}}, "dielectric_response": {"method": "Perturbation theory in r²SCAN+rVV10 by our DFT code, on one shifted k-point, with the ions' part from the harmonic modes at Γ. One soft mode can dominate that part in a cell.", "known_error": "These weren't checked against measurements, and defect levels in a quenched cell's gap can inflate them. In 99 chalcogenide cells the electronic constant was a median 6% above that of a method in VASP, and the static one 9%.", "electronic_dielectric_constant": 9.0, "static_dielectric_constant": 22.1, "mean_born_charges_e": {"S": -2.13, "Sb": 3.03, "Se": -1.9}}, "run_times": ["r²SCAN+rVV10 relaxation, perturbation theory with a field and Allen–Feldman sums in our DFT code (100 atoms): 873 s on 16 vCPUs (AMD EPYC)."]}